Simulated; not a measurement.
{"formula": "Y6Zn5Ga", "space_group": "Cmmm", "property": "orbital make-up of the electronic states", "method": {"name": "r²SCAN, with Löwdin's projections of the states", "program": "our DFT code", "known_error": "In our tests on 61 crystals, our DFT code and VASP agreed within 0.05 eV on a centre and 1 point on a share nine times in ten, but another choice of orbitals often changes a share by 10 to 60% of itself, and typically moves a centre by 0.1 eV, or by 0.3 for an early metal's d and 0.7 for a metal's p."}, "notes": ["Our DFT code projects the states on free atoms' orbitals, made orthogonal by Löwdin's method, and our own script averages over energy, so counts and shares are approximate.", "A shell's centre is the mean energy of the middle 80% of its filled states, over all its element's atoms, and its marks are the means around their 10% and 90% points. Its count includes its share of the bonds, so a formally empty shell has one too.", "In our tests against measurement (in arXiv:1505.05245 and arXiv:2007.11150), r²SCAN put the d states of Zn and Cd 1.6 to 3.2 eV too high.", "Energies are from the Fermi level, and states are counted down to −17 eV. A shell may have gaps between its marks, so its centre is a mean and needn't be a level. Weight in a distant band can pull a mark far out, and the centre too.", "Densities of states are of both spins, and are converged to about 5%, except beside narrow peaks and in dips. Those at the Fermi level are averaged over about 0.1 eV, so beside a steep edge they take in its tail.", "The rest of the states lies in shells that aren't named, such as most elements' outer s, or in no orbital, as between the atoms. Most metals' empty p shells aren't projected on, so their neighbours' counts and shares take in part of that weight.", "The d shell of Y is wide enough to take in part of the neighbours' states, so its weight in the filled states and at the Fermi level can be too high."], "structure": {"cell": {"a": 5.043, "b": 15.147, "c": 7.124}, "sites": [["Y", "4k", 0, 0, 0.2503], ["Y", "8n", 0, 0.3334, 0.2493], ["Zn", "2b", 0.5, 0, 0], ["Zn", "4i", 0, 0.167, 0], ["Zn", "4j", 0, 0.1711, 0.5], ["Ga", "2c", 0.5, 0, 0.5]], "relaxed_in": "r²SCAN", "starting_structure": "a calculated one from the Alexandria database"}, "values": {"filled_shells": {"Y 4d": {"electrons_per_atom": 2.4, "centre_eV": -1.78, "lower_mark_eV": -4.9, "upper_mark_eV": -0.2}, "Zn 3d": {"electrons_per_atom": 9.9, "centre_eV": -7.2, "lower_mark_eV": -7.3, "upper_mark_eV": -7.1}, "Ga 4s": {"electrons_per_atom": 1.2, "centre_eV": -6.31, "lower_mark_eV": -7.4, "upper_mark_eV": -4.1}, "Ga 4p": {"electrons_per_atom": 2.7, "centre_eV": -1.77, "lower_mark_eV": -4.3, "upper_mark_eV": -0.5}}, "states_at_the_fermi_level_per_eV_per_atom": 0.86, "mean_states_per_eV_per_atom_in_ranges_from_the_fermi_level": {"−1.5 to 0 eV": 0.67, "−0.3 to 0 eV": 0.78, "0 to 0.3 eV": 0.77, "0 to 1.5 eV": 0.66}, "shares_at_the_fermi_level_percent": {"Y 4d": 79, "Ga 4p": 3, "Zn 3d": 1, "the rest": 16}, "states_at_the_fermi_level_per_eV_per_atom_of_its_element": {"Y 4d": 1.35, "Zn 3d": 0.023, "Ga 4s": 0.026, "Ga 4p": 0.34}}, "ground_state": {"method": "r²SCAN", "program": "our DFT code", "energy_above_hull_meV_per_atom": 11, "magnetic_order": "none"}, "notes_on_the_results": {"notes": ["Within 1.5 eV of the Fermi level the density of states, per eV and atom and averaged over about 0.1 eV, is highest (1.32) at the upper end of that range. Within 1.5 eV of the Fermi level it is lowest (0.22) at +0.85 eV."]}, "run_times": {"this_property": ["Our DFT code, r²SCAN single point with density of states (12 atoms, 320 k-points, 1,764-point k-mesh for the density of states): 47 s on 16 vCPUs (AMD EPYC)."]}}